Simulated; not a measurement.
{"subject": "Diffusion of one Cu adatom on Mo(110) with Zn in a quarter of its top layer", "series": ["Adatoms on Mo(110) with Zn in a quarter of its top layer, in which the adatom changes", "Cu adatoms on Mo(110), with a solute in a quarter of its top layer, in which the solute changes"], "substrate": "The cell has Mo₆₀Zn₄ and one adatom, in 10.89 × 10.89 Å at 109°, and is 22.2 Å high. It was cut from the bcc crystal (a = 3.143 Å in r²SCAN+rVV10), with close-packed rows along x, and its lowest 32 atoms are held. The added element's arrangement is a chosen model, p(2×2), and wasn't compared with others, such as mixed, clustered or misfitted ones. The clean slab was relaxed in each semilocal method, also from one random shake, which found nothing lower by over 0.02 eV. No other reconstruction was tried, whatever the real face does.", "method": {"r²SCAN+rVV10": "Plane-wave PAW in the DFT code, with a cutoff of 450 eV (the middle of a smooth one), 3 × 3 k-points centred on Γ, Gaussian smearing of 0.15 eV extrapolated to zero, and a dipole correction. Sites and saddles were run without spin, unless a test of each found a lower magnetic state. Each site and saddle is converged to 0.03 eV/Å on DFT's own forces, and each saddle's DFT curvature along its path is negative or nearly zero, unless a doubt says otherwise. Forces had an SCF tolerance of 1e-6 eV an atom, which is looser than the default. Each energy had the default, and the program's search for lower electronic states.", "PBEsol": "Converged in the same way at its own lattice constant (-0.4%), with a cutoff of 420 eV. r²SCAN+rVV10's points didn't give its barriers, so it had a search of its own, from those paths.", "RPBE": "Converged in the same way at its own lattice constant (+1.0%), with a cutoff of 420 eV. r²SCAN+rVV10's points didn't give its barriers, so it had a search of its own, from those paths.", "search": "The learned potential PET-MAD-S v1.6.0 and then PET-OMat-S v1.0.0, corrected to this case's 29 r²SCAN+rVV10 points, proposed the structures. From 14 unlike places it found 2 sites and traced 5 paths between sites, and 5 exchanges with one surface atom, of which DFT followed the lowest if it came within about 0.6 eV of the hops. Every energy here is DFT's, but which sites a saddle joins, and the stability of each point in other directions, rest on that corrected potential.", "left_out": "The energies have no zero-point or thermal part, and no spin–orbit coupling. The cell is neutral, and the surface has no defects but those named."}, "known_errors": ["No measurement on a strained, capped, alloyed or partly covered metal was compared. Against 87 measured barriers on flat faces, mostly of metals, r²SCAN+rVV10's median error is 26% (0.08 eV), more often too high than too low, which misses our mark of 20%. Between cases that share an adatom or a substrate and differ by over 0.1 eV, it has the right order in 169 of 186 pairs, with a mean error of 47% of the mean difference. The measurements have errors too, and those of different laboratories sometimes differ severalfold. On the 67 that all three have, the median errors are 25% in r²SCAN+rVV10, 26% in PBEsol and 19% in RPBE.", "Against 26 measured adsorption energies of metal atoms, nearly all on metals, r²SCAN+rVV10's median error is 26% (0.53 eV; always guessing the measured median gives 15%), and it binds too strongly in 21. That misses our mark of 10%.", "A harder search from other starts, begun on another potential, was made for 24 random cases of this sort. It changed none of 31 barriers by over 0.03 eV, and 2 more had a value in only one of the searches. Rearranged structures are only met by chance, and it met one over 0.1 eV below the usual search's lowest in 1 of those cases. In one its lowest site was 1.6 eV (20%) higher.", "In 15 random cases on flat metals, two more layers with a finer k-mesh and more vacuum changed barriers by a mean of 0.01 eV (2% of their mean size) and at most 0.03 eV, and adsorption energies by a mean of 0.04 eV (1% or less of their mean size) and at most 0.14 eV. In 1 case the larger cell gave no barrier. In one more the two cells' lowest sites were unlike structures, 2.8 eV apart.", "In 11 random cases on flat metals, a wider cell changed barriers by a mean of 0.01 eV (3% of their mean size) and at most 0.07 eV, and adsorption energies by a mean of 0.04 eV (1% of their mean size) and at most 0.11 eV. In one more the two cells' lowest sites were unlike structures, 1.1 eV apart."], "meanings": "An adsorption energy is from the clean slab and the free atom, and is negative where the atom binds. A barrier for hopping is the highest saddle on the lowest route that was found from the adatom's lowest site to a copy of it, less that site's energy. A structure counts as rearranged, and not as a site, if an atom of the slab has left its place, or if the adatom lies over 2 Å below where it would touch the slab from above (by covalent radii). In an exchange the adatom takes a surface atom's place, and that atom becomes the adatom. Its barrier also counts from the lowest site.", "energies_eV": {"barrier for hopping, in the easiest direction": {"r²SCAN+rVV10": 0.4, "PBEsol": 0.427, "RPBE": 0.409}, "barrier for exchange with a surface atom": {"r²SCAN+rVV10": 0.827, "PBEsol": 0.799, "RPBE": 0.777}, "adsorption energy": {"r²SCAN+rVV10": -3.66, "PBEsol": -3.653, "RPBE": -2.861}}, "agreement_between_methods": ["The barrier for hopping spans 0.027 eV among these 3 methods, or 7% of their mean size.", "The adsorption energy spans 0.799 eV among these 3 methods, or 24% of their mean size.", "Of the easiest hop and exchange, the easiest hop is lower in r²SCAN+rVV10, PBEsol and RPBE.", "They agree on the sign of each energy that more than one of them gives."], "rates_per_second": {"about": "At 25, 100, 250 and 400 °C, for crossing one copy of that saddle from the site that its barrier counts from, by transition-state theory with no tunnelling or recrossing. Every method takes r²SCAN+rVV10's prefactors, which treat the adatom alone, on a held slab, as a quantum harmonic oscillator. The prefactors haven't been checked against measurements, and an error of 0.1 eV in a barrier changes a rate 49-fold at 25 °C and 5.6-fold at 400 °C.", "hopping, in the easiest direction": {"prefactor": "2.0e12, 2.0e12, 2.0e12, 2.0e12 (from vibrations of 2.0, 4.0 and 5.0 THz at the site, and 3.6 and 5.5 THz across the saddle)", "r²SCAN+rVV10": "3.4e5, 7.8e6, 2.8e8, 2.0e9", "PBEsol": "1.2e5, 3.4e6, 1.5e8, 1.3e9", "RPBE": "2.4e5, 5.9e6, 2.3e8, 1.7e9", "fastest_over_slowest": "2.9, 2.3, 1.8, 1.6"}, "exchange with a surface atom": {"prefactor": "2.0e12, 2.0e12, 2.0e12, 2.0e12 (assumed to be that for hopping in the easiest direction, so these rates may be tenfold off or more)", "r²SCAN+rVV10": "2.1e-2, 1.3e1, 2.1e4, 1.3e6", "PBEsol": "6.2e-2, 3.2e1, 4.0e4, 2.1e6", "RPBE": "1.5e-1, 6.3e1, 6.5e4, 3.0e6", "fastest_over_slowest": "7, 4.7, 3, 2.4"}}, "routes_in_r²SCAN+rVV10": {"barrier for hopping, in the easiest direction": "Routes of this height span the whole plane. On the corrected potential one of them has 2 moves, of 2.8 and 2.7 Å, and advances by (5.4, 0.0) Å.", "barrier for exchange with a surface atom": "On the corrected potential the Zn atom that is pushed out ends 2.8 Å from where the adatom was."}, "sites_and_saddles_in_r²SCAN+rVV10": {"lowest site": {"place": "a long bridge (the lattice's own site)", "nearest_neighbours_A": "1 Zn at 2.36, 1 Mo at 2.50, 2 Mo at 2.76", "height_over_the_clean_slab's_outermost_atom_A": 1.54, "most_displaced_atom_of_the_slab": "Zn, by 0.25 Å", "adatom's_Bader_charge_e": -0.27, "adatom's_Hirshfeld_moment_muB": 0.0, "change_in_the_work_function_eV": -0.09, "atoms_around_the_adatom_A": "Cu 0.00 0.00 0.00; Zn -1.01 -1.43 -1.59; Mo 1.03 1.45 -1.75; Mo 1.79 -1.21 -1.71; Mo -1.74 1.28 -1.71; Mo 0.06 0.08 -3.84"}, "saddle of the hop": {"energy_over_the_lowest_site_eV": 0.4, "place": "a short bridge", "nearest_neighbours_A": "1 Zn at 2.34, 1 Mo at 2.41", "height_over_the_clean_slab's_outermost_atom_A": 1.73, "most_displaced_atom_of_the_slab": "Zn, by 0.15 Å", "adatom's_Bader_charge_e": -0.19, "adatom's_Hirshfeld_moment_muB": 0.0, "change_in_the_work_function_eV": -0.11, "adatom's_rough_share_of_the_motion_along_the_path": 0.96, "atoms_around_the_adatom_A": "Cu 0.00 0.00 0.00; Zn -1.47 0.01 -1.82; Mo 1.41 0.03 -1.96; Mo -0.43 -2.52 -1.91; Mo 0.45 2.54 -1.91; Mo 2.29 -2.56 -1.93; Mo -2.27 2.60 -1.94"}, "saddle of the exchange": {"energy_over_the_lowest_site_eV": 0.827, "nearest_neighbours_A": "1 Zn at 2.25, 1 Mo at 2.52, 2 Mo at 2.55", "height_over_the_clean_slab's_outermost_atom_A": 0.99, "most_displaced_atom_of_the_slab": "Zn, by 1.59 Å, with its neighbours 1 Cu at 2.25, 1 Mo at 2.57, 2 Mo at 2.66 Å", "adatom's_Bader_charge_e": -0.41, "adatom's_Hirshfeld_moment_muB": 0.0, "change_in_the_work_function_eV": 0.13, "adatom's_rough_share_of_the_motion_along_the_path": 0.55, "atoms_around_the_adatom_A": "Cu 0.00 0.00 0.00; Zn 1.30 1.84 0.12; Mo -1.28 -1.81 -1.21; Mo -2.05 0.94 -1.20; Mo 1.57 -1.61 -1.20; Mo -0.27 -0.38 -3.27; Mo -0.31 3.49 -1.19; Mo 3.40 0.87 -1.19; Mo 2.42 -0.33 -3.28; Mo -1.11 2.17 -3.28"}, "end of the exchange": {"nearest_neighbours_A": "1 Zn at 2.33, 1 Mo at 2.53, 2 Mo at 2.62, 1 Mo at 2.73, 2 Mo at 2.84, 2 Mo at 2.95, 1 Mo at 2.96", "height_over_the_clean_slab's_outermost_atom_A": -0.25, "most_displaced_atom_of_the_slab": "Zn, by 2.00 Å, with its neighbours 1 Cu at 2.33, 1 Mo at 2.61, 2 Mo at 2.81 Å", "place": "in the place of the atom that it pushed out", "adatom's_Bader_charge_e": -0.5, "adatom's_Hirshfeld_moment_muB": 0.0, "change_in_the_work_function_eV": -0.09, "atoms_around_the_adatom_A": "Cu 0.00 0.00 0.00; Zn 0.86 1.22 1.79; Mo -0.82 -1.15 -2.10; Mo 1.05 -2.40 0.05; Mo -2.62 0.19 0.05; Mo 1.05 1.48 -2.04; Mo -0.78 2.73 0.08; Mo 2.83 0.18 0.08; Mo 1.87 -1.08 -2.01; Mo -1.64 1.41 -2.01; Mo -1.71 -2.42 0.02; Mo 1.99 2.81 0.05"}, "other site 1": {"energy_over_the_lowest_site_eV": 0.019, "place": "a long bridge (the lattice's own site)", "nearest_neighbours_A": "2 Mo at 2.50, 1 Zn at 2.73, 1 Mo at 2.80", "height_over_the_clean_slab's_outermost_atom_A": 1.6, "most_displaced_atom_of_the_slab": "Mo, by 0.15 Å", "adatom's_Bader_charge_e": -0.28, "adatom's_Hirshfeld_moment_muB": 0.0, "change_in_the_work_function_eV": -0.07, "atoms_around_the_adatom_A": "Cu 0.00 0.00 0.00; Mo -0.91 -1.46 -1.81; Mo 1.07 1.35 -1.81; Zn 1.84 -1.30 -1.54; Mo -1.76 1.24 -1.78; Mo 0.12 -0.09 -3.86; Zn -3.60 -1.35 -1.59; Zn 0.07 3.85 -1.59"}}, "in_the_other_searches": {"PBEsol": {"lowest site": {"place": "a long bridge (the lattice's own site)", "nearest_neighbours_A": "2 Mo at 2.50, 1 Mo at 2.74", "size_of_the_adatom's_moment_muB": 0.0}, "saddle of the easiest hop": {"place": "a short bridge", "nearest_neighbours_A": "1 Zn at 2.35, 1 Mo at 2.40", "size_of_the_adatom's_moment_muB": 0.0}}, "RPBE": {"lowest site": {"place": "0.3 Å from a threefold site", "nearest_neighbours_A": "2 Mo at 2.61, 1 Mo at 2.71", "size_of_the_adatom's_moment_muB": 0.0}, "saddle of the easiest hop": {"place": "a short bridge", "nearest_neighbours_A": "1 Zn at 2.45, 1 Mo at 2.47", "size_of_the_adatom's_moment_muB": 0.0}}}, "clean_surface": {"work_function_eV": {"r²SCAN+rVV10": 4.56, "PBEsol": 4.55, "RPBE": 4.29}, "top_layer's_d_band_centre_from_the_Fermi_level_eV": {"r²SCAN+rVV10": {"Mo": -0.16, "Zn": -6.75}}}, "free_atom": {"moment_muB": {"r²SCAN+rVV10": 1.0, "PBEsol": 1.0, "RPBE": 1.0}}, "run_times": ["r²SCAN+rVV10 relaxation of a bulk metal in the DFT code (1 atoms): 9 s on 8 vCPUs (AMD EPYC).", "r²SCAN+rVV10 relaxation of a clean slab (64 atoms): 408 s on 16 vCPUs (AMD EPYC).", "search for sites and paths on the learned potential PET-MAD-S v1.6.0 (65 atoms): 417 s on 8 vCPUs (AMD EPYC).", "r²SCAN+rVV10 single points that steer the search in the DFT code, 4 runs (65 atoms): 92 to 212 s each on 16 vCPUs (AMD EPYC, Intel Xeon).", "search for sites and paths on the learned potential PET-OMat-S v1.0.0, corrected to the DFT points so far, 9 runs (65 atoms): 144 to 391 s each on 8 vCPUs (AMD EPYC, Intel Xeon).", "r²SCAN+rVV10 points that settle a minimum, and its search for lower states, in the DFT code, 3 runs (65 atoms): 732 to 891 s each on 16 vCPUs (AMD EPYC 9755, Intel Xeon).", "r²SCAN+rVV10 points that settle a saddle, and its search for lower states, in the DFT code, 3 runs (65 atoms): 505 to 1,607 s each on 16 vCPUs (AMD EPYC, Intel Xeon).", "r²SCAN+rVV10 single point of a clean slab, with the search for lower states, in the DFT code (64 atoms): 720 s on 16 vCPUs (Intel Xeon).", "r²SCAN+rVV10 states of a free atom in the DFT code (1 atoms): 31 s on 8 vCPUs (AMD EPYC).", "r²SCAN+rVV10 single points for the adatom's vibrations in the DFT code, 2 runs (65 atoms): 497 to 641 s each on 16 vCPUs (Intel Xeon).", "PBEsol relaxation of a bulk metal in the DFT code (1 atoms): 7 s on 8 vCPUs (AMD EPYC).", "PBEsol relaxation of a clean slab, 2 runs (64 atoms): 37 to 331 s each on 16 vCPUs (AMD EPYC).", "PBEsol single point of a clean slab, with the search for lower states, in the DFT code (64 atoms): 362 s on 16 vCPUs (AMD EPYC).", "PBEsol states of a free atom in the DFT code (1 atoms): 11 s on 8 vCPUs (AMD EPYC).", "PBEsol points that settle a minimum, and its search for lower states, in the DFT code, 3 runs (65 atoms): 224 to 691 s each on 16 vCPUs (AMD EPYC, Intel Xeon).", "PBEsol points that settle a saddle, and its search for lower states, in the DFT code, 3 runs (65 atoms): 462 to 833 s each on 16 vCPUs (AMD EPYC 9755, Intel Xeon).", "PBEsol single points that steer the search in the DFT code, 3 runs (65 atoms): 38 to 187 s each on 16 vCPUs (AMD EPYC, Intel Xeon).", "RPBE relaxation of a bulk metal in the DFT code (1 atoms): 7 s on 8 vCPUs (AMD EPYC).", "RPBE relaxation of a clean slab, 2 runs (64 atoms): 33 to 485 s each on 16 vCPUs (AMD EPYC).", "RPBE single point of a clean slab, with the search for lower states, in the DFT code (64 atoms): 499 s on 16 vCPUs (Intel Xeon).", "RPBE states of a free atom in the DFT code (1 atoms): 11 s on 8 vCPUs (AMD EPYC).", "RPBE points that settle a minimum, and its search for lower states, in the DFT code, 3 runs (65 atoms): 217 to 365 s each on 16 vCPUs (AMD EPYC, AMD EPYC 9R45, Intel Xeon).", "RPBE points that settle a saddle, and its search for lower states, in the DFT code, 3 runs (65 atoms): 249 to 328 s each on 16 vCPUs (AMD EPYC, Intel Xeon).", "RPBE single points that steer the search in the DFT code, 2 runs (65 atoms): 152 to 239 s each on 16 vCPUs (Intel Xeon)."]}